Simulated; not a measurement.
{"material": "ZrO2 with Mg on 3.12% of the cation sites and compensating vacancies on 1.56% of the O sites, stress-free", "series": ["Fluorite oxides with 1 Mg on cation sites and 1 anion vacancy, in a cell of 32 formula units, stress-free: the host changes", "ZrO2 with 1 X on cation sites and 1 anion vacancy, in a cell of 32 formula units, stress-free: the element X changes", "ZrO2 with n Mg on cation sites and n anion vacancies, in a cell of 32 formula units, stress-free: the number n changes"], "method": "Plane-wave PAW DFT in our DFT code, with static nuclei, in a neutral periodic cell of 32 formula units, Zr31MgO63. Structures were searched with the learned potential PET-MAD, which also proposed the steps, and relaxed on r²SCAN+rVV10's forces at the k-point (¼, ¼, ¼). Values in r²SCAN, PBEsol and LDA are each relaxed again in that functional, on its own lattice, and HSE06's are single points on the r²SCAN+rVV10 structures. Energies, gaps and charges are taken on four k-points that include Γ, after a search for lower electronic states, which also tries spin in the main method, and in the others if the gap is narrow. A gap is between the last filled and the first empty level there, a defect's included. The smooth cutoff is centred at 570 eV, or 510 eV in HSE06. The cell's edges are free and its angles held, but for the monoclinic phase's own. The polar phase's long axis is a, its polar and spacer layers alternate along b, and its polar axis is c. Space groups are those of the pure oxides. Each phase was tested for a plateau by relaxing its atoms further, towards 0.001 eV/Å, and then its cell if they moved, and any fall of over 0.5 meV per formula unit was kept. The cations are in one fixed quasi-random arrangement. Coordinations are Hoppe's effective ones, with their weighted bond lengths. PET-MAD tried each compensating vacancy or guest anion on each site in turn, separately in each stress-free phase. The search for the tetragonal phase leans against forms in which Hf and Zr lose their eighth bond, and of two searches for a sevenfold phase, one that keeps it whole is preferred to one that half collapses. Two cells' levels are lined up by the mean electrostatic potential at their O atoms. There is no vibrational, surface or interface energy.", "known_errors": ["The checks against measurements give mean differences, for r²SCAN+rVV10 unless another method is named. Our marks were set beforehand. A value's is in brackets, and changes between compositions or stresses have to be within 50% of their size, with 80% going the right way.", "The polar phase's lattice constants, against measured ones of HfO2 with Ce, Y or Zr and of ZrO2: 0.6% off on 16 values (mark 1%). This met our marks.", "The HSE06 gap, against a film of Hf0.5Zr0.5O2: 6% too high on 1 value (mark 10%). This met our marks.", "The tetragonal phase's energy over the monoclinic's at 0 K, against the heats of that change in hot HfO2 and ZrO2: 28% too high on 2 values (mark 30%); the change is 98% off. This missed our marks.", "Whether the dopants with which one lab found a high remanent polarisation (Y, La, Sr, Ba, Nd, Sm and Er) favour polar over monoclinic HfO2, at 6.25%, more than those with a low one (Al, Ga, In, Mg, Co and Ni): 42 of 42 pairs go the right way. This met our marks. The order within either group wasn't tested.", "Which way HfO2's phases move with more Y, Sr, Ba, Mg or Ce, against experiment: 5 of 6 go the right way. This met our marks. The wrong one is Mg's.", "Other dopants weren't checked, nor the effects of vacancies or strain.", "VASP's r²SCAN+rVV10 differs by 6% on 23 energies (of 36 meV per formula unit on average).", "In undoped crystals, on 33 energies (of 47 meV per formula unit on average), the differences from the RPA are 6% for r²SCAN+rVV10, 33% for r²SCAN, 13% for PBEsol, 35% for LDA and 50% for HSE06.", "A doped cell's stress-free phases are searched twice, the second time harder. So a lower form may remain.", "Another quasi-random arrangement of the dopants changed 84 energies between phases by 24% on average, and 28 meV per formula unit at most."], "energy_over_the_polar_phase_meV_per_formula_unit": {"monoclinic (P2₁/c)": {"r²SCAN+rVV10": -33.8, "r²SCAN": -49.4, "PBEsol": -51.2, "LDA": -38.1, "HSE06": -62.5, "methods_agree_on_the_sign": "yes"}, "antipolar orthorhombic (Pbca)": {"r²SCAN+rVV10": -10.5, "r²SCAN": -6.9, "PBEsol": -8.2, "LDA": -9.9, "HSE06": -4.5, "methods_agree_on_the_sign": "yes"}, "tetragonal (P4₂/nmc)": {"r²SCAN+rVV10": 15.5, "r²SCAN": 20.7, "PBEsol": 15.1, "LDA": -2.2, "HSE06": 21.6, "methods_agree_on_the_sign": "no"}}, "lowest_of_these": {"r²SCAN+rVV10": "monoclinic", "r²SCAN": "monoclinic", "PBEsol": "monoclinic", "LDA": "monoclinic", "HSE06": "monoclinic"}, "changes": {"from": "ZrO2, stress-free", "the monoclinic (P2₁/c) phase's energy over the polar phase's, in meV per formula unit": {"r²SCAN+rVV10": 0.4, "r²SCAN": 1.0, "PBEsol": 1.5, "LDA": 1.4, "HSE06": 0.2, "methods_agree_on_the_sign": "too close to tell"}, "the antipolar orthorhombic (Pbca) phase's energy over the polar phase's, in meV per formula unit": {"r²SCAN+rVV10": 3.3, "r²SCAN": 3.1, "PBEsol": 3.0, "LDA": 3.3, "HSE06": 2.9, "methods_agree_on_the_sign": "yes"}, "the tetragonal (P4₂/nmc) phase's energy over the polar phase's, in meV per formula unit": {"r²SCAN+rVV10": -11.3, "r²SCAN": -9.7, "PBEsol": -10.9, "LDA": -12.3, "HSE06": -10.1, "methods_agree_on_the_sign": "yes"}, "the polar phase's gap, in eV": {"r²SCAN+rVV10": -0.4, "r²SCAN": -0.33, "PBEsol": -0.28, "LDA": -0.34, "HSE06": -0.38, "methods_agree_on_the_sign": "yes"}, "the polar phase's last filled and first empty levels, in eV": {"HSE06": [0.02, -0.35]}}, "phases": {"polar orthorhombic (Pca2₁)": {"search": "PET-MAD relaxed 91 starts, of which 91 kept this phase, and r²SCAN+rVV10 refined 8.", "r²SCAN+rVV10": {"a_b_c_A": [5.261, 5.059, 5.094], "volume_per_cation_site_A3": 33.89, "by_element": {"Mg": {"coordination": 5.5, "bond_A": 2.106, "bader_charge_e": 1.77}, "Zr": {"coordination": 6.7, "bond_A": 2.143, "bader_charge_e": 2.69}, "O": {"coordination": 3.4, "bond_A": 2.141, "bader_charge_e": -1.35}}, "mean_anion_shifts_from_fluorite_A": {"tetragonal_along_a": 0.347, "polar_along_c": 0.273, "antipolar_along_c": 0.269}, "rms_shift_from_the_pure_phase_A": 0.08}, "r²SCAN": {"a_b_c_A": [5.277, 5.07, 5.107]}, "PBEsol": {"a_b_c_A": [5.248, 5.049, 5.082]}, "LDA": {"a_b_c_A": [5.203, 5.014, 5.042]}, "gap_eV": {"r²SCAN+rVV10": 4.0, "r²SCAN": 4.07, "PBEsol": 3.59, "LDA": 3.56, "HSE06": 5.14}, "lowest_sites_found": [{"what": "anion vacancy", "bonded_sites": ["Mg", "Zr", "Zr"], "nearest_dopant_A": 2.0}]}, "monoclinic (P2₁/c)": {"search": "PET-MAD relaxed 91 starts, of which 91 kept this phase, and r²SCAN+rVV10 refined 4.", "r²SCAN+rVV10": {"a_b_c_A": [5.305, 5.14, 5.209], "angles_deg": [90.0, 90.0, 99.3], "volume_per_cation_site_A3": 35.05, "by_element": {"Mg": {"coordination": 5.7, "bond_A": 2.114, "bader_charge_e": 1.77}, "Zr": {"coordination": 6.6, "bond_A": 2.138, "bader_charge_e": 2.68}, "O": {"coordination": 3.4, "bond_A": 2.139, "bader_charge_e": -1.35}}}, "r²SCAN": {"a_b_c_A": [5.332, 5.159, 5.209], "angles_deg": [90.0, 90.0, 99.4]}, "PBEsol": {"a_b_c_A": [5.299, 5.134, 5.196], "angles_deg": [90.0, 90.0, 99.6]}, "LDA": {"a_b_c_A": [5.248, 5.093, 5.164], "angles_deg": [90.0, 90.0, 99.6]}, "gap_eV": {"r²SCAN+rVV10": 3.99, "r²SCAN": 4.03, "PBEsol": 3.56, "LDA": 3.53, "HSE06": 5.1}, "last_filled_and_first_empty_levels'_shifts_from_the_polar_phase_eV": {"HSE06": [0.0, -0.04]}, "lowest_sites_found": [{"what": "anion vacancy", "bonded_sites": ["Mg", "Zr", "Zr"], "nearest_dopant_A": 2.0}]}, "antipolar orthorhombic (Pbca)": {"search": "PET-MAD relaxed 91 starts, of which 91 kept this phase, and r²SCAN+rVV10 refined 12.", "r²SCAN+rVV10": {"a_b_c_A": [5.251, 5.031, 5.095], "volume_per_cation_site_A3": 33.65, "by_element": {"Mg": {"coordination": 5.8, "bond_A": 2.131, "bader_charge_e": 1.77}, "Zr": {"coordination": 6.7, "bond_A": 2.146, "bader_charge_e": 2.69}, "O": {"coordination": 3.4, "bond_A": 2.144, "bader_charge_e": -1.35}}}, "r²SCAN": {"a_b_c_A": [5.261, 5.043, 5.109]}, "PBEsol": {"a_b_c_A": [5.24, 5.02, 5.083]}, "LDA": {"a_b_c_A": [5.202, 4.985, 5.042]}, "gap_eV": {"r²SCAN+rVV10": 4.07, "r²SCAN": 4.13, "PBEsol": 3.64, "LDA": 3.62, "HSE06": 5.21}, "last_filled_and_first_empty_levels'_shifts_from_the_polar_phase_eV": {"HSE06": [-0.1, -0.03]}, "lowest_sites_found": [{"what": "anion vacancy", "bonded_sites": ["Mg", "Zr", "Zr"], "nearest_dopant_A": 2.0}]}, "tetragonal (P4₂/nmc)": {"search": "PET-MAD relaxed 91 starts, of which 91 kept this phase, and r²SCAN+rVV10 refined 10.", "r²SCAN+rVV10": {"a_b_c_A": [5.183, 5.08, 5.08], "volume_per_cation_site_A3": 33.44, "by_element": {"Mg": {"coordination": 4.9, "bond_A": 2.092, "bader_charge_e": 1.77}, "Zr": {"coordination": 6.7, "bond_A": 2.155, "bader_charge_e": 2.69}, "O": {"coordination": 3.4, "bond_A": 2.154, "bader_charge_e": -1.35}}, "rms_shift_from_the_pure_phase_A": 0.09, "share_of_Hf_and_Zr_with_eight_bonds_of_those_that_vacancies_allow": 1}, "r²SCAN": {"a_b_c_A": [5.209, 5.092, 5.092]}, "PBEsol": {"a_b_c_A": [5.163, 5.068, 5.068]}, "LDA": {"a_b_c_A": [5.097, 5.029, 5.029]}, "gap_eV": {"r²SCAN+rVV10": 4.5, "r²SCAN": 4.53, "PBEsol": 3.93, "LDA": 3.86, "HSE06": 5.62}, "last_filled_and_first_empty_levels'_shifts_from_the_polar_phase_eV": {"HSE06": [-0.12, 0.36]}, "lowest_sites_found": [{"what": "anion vacancy", "bonded_sites": ["Mg", "Zr", "Zr", "Zr"], "nearest_dopant_A": 2.1}]}, "non-polar orthorhombic (Pbcn)": {"search": "PET-MAD relaxed 123 starts, of which 85 kept this phase, and r²SCAN+rVV10 refined 4.", "not_found": "In r²SCAN+rVV10 it relaxed to a structure nearer to the tetragonal phase. It ended 0.09 Å rms from the pure tetragonal phase, with 0 atoms over 0.7 Å from its sites, and 5% of the way to the antipolar phase. That end lies at +15.5 meV per formula unit from the polar phase."}}, "r²SCAN+rVV10_structure_of_the_polar_phase": {"cell_A": [[10.523, 0.0, 0.0], [0.0, 10.117, 0.0], [0.0, 0.0, 10.187]], "fractional_positions": {"Mg": "0.0303 0.0295 0.0149", "Zr": "0.0160 0.0083 0.4972; 0.9858 0.2395 0.2467; 0.9862 0.2387 0.7508; 0.0144 0.5116 0.0016; 0.0166 0.5042 0.4960; 0.9861 0.7444 0.2505; 0.9904 0.7341 0.7340; 0.2325 0.0090 0.2489; 0.2285 0.0082 0.7548; 0.2645 0.2413 0.9982; 0.2656 0.2395 0.4999; 0.2345 0.5093 0.2479; 0.2348 0.5060 0.7512; 0.2612 0.7474 0.9979; 0.2666 0.7427 0.4995; 0.5164 0.0101 0.9989; 0.5166 0.0091 0.4992; 0.4842 0.2409 0.2501; 0.4845 0.2391 0.7479; 0.5098 0.5049 0.0017; 0.5156 0.5077 0.5017; 0.4822 0.7417 0.2511; 0.4829 0.7424 0.7499; 0.7385 0.0113 0.2451; 0.7381 0.0100 0.7478; 0.7691 0.2384 0.9980; 0.7666 0.2408 0.4992; 0.7355 0.5041 0.2529; 0.7348 0.5071 0.7547; 0.7476 0.7371 0.0114; 0.7635 0.7415 0.5005", "O": "0.1382 0.1503 0.1296; 0.1164 0.1448 0.3767; 0.1338 0.1410 0.6252; 0.1218 0.1538 0.8749; 0.0653 0.4130 0.1795; 0.1843 0.4083 0.4281; 0.0678 0.4082 0.6779; 0.1845 0.4147 0.9335; 0.1325 0.6476 0.1237; 0.1166 0.6435 0.3745; 0.1350 0.6414 0.6224; 0.1103 0.6449 0.8724; 0.0672 0.9112 0.1878; 0.1850 0.9101 0.4312; 0.0653 0.9074 0.6762; 0.1631 0.9042 0.9258; 0.3861 0.1060 0.1241; 0.3667 0.1058 0.3750; 0.3843 0.1051 0.6248; 0.3669 0.1036 0.8753; 0.3187 0.3426 0.1795; 0.4345 0.3391 0.4322; 0.3174 0.3398 0.6803; 0.4335 0.3391 0.9272; 0.3821 0.6074 0.1260; 0.3657 0.6058 0.3760; 0.3846 0.6059 0.6261; 0.3612 0.6089 0.8762; 0.3182 0.8426 0.1774; 0.4337 0.8409 0.4292; 0.3152 0.8401 0.6815; 0.4312 0.8438 0.9286; 0.6347 0.1436 0.1237; 0.6178 0.1429 0.3734; 0.6341 0.1442 0.6238; 0.6170 0.1432 0.8743; 0.5663 0.4080 0.1812; 0.6832 0.4087 0.4310; 0.5683 0.4102 0.6830; 0.6852 0.4137 0.9338; 0.6289 0.6392 0.1311; 0.6148 0.6438 0.3784; 0.6362 0.6431 0.6297; 0.6085 0.6422 0.8800; 0.5726 0.9037 0.1727; 0.6847 0.9085 0.4262; 0.5687 0.9083 0.6780; 0.6937 0.9083 0.9277; 0.8850 0.1092 0.1227; 0.8675 0.1050 0.3735; 0.8847 0.1065 0.6224; 0.8669 0.1076 0.8716; 0.8175 0.3403 0.1788; 0.9325 0.3395 0.4273; 0.8158 0.3412 0.6792; 0.9297 0.3507 0.9233; 0.8799 0.6064 0.1253; 0.8647 0.6063 0.3762; 0.8851 0.6013 0.6249; 0.8656 0.6403 0.8778; 0.8218 0.8432 0.1705; 0.9335 0.8378 0.4323; 0.8218 0.8408 0.6823"}}, "run_times": ["one phase's search with PET-MAD, and its r²SCAN+rVV10 relaxations in our DFT code, 5 runs (95 atoms): 528 to 656 s each on 4 vCPUs (AMD EPYC).", "one phase's search with PET-MAD, and its r²SCAN+rVV10 relaxations in our DFT code, 5 runs (95 atoms): 597 to 1,174 s each on 8 vCPUs (AMD EPYC).", "tighter r²SCAN+rVV10 relaxations of the phases in our DFT code, 4 runs (95 atoms): 39 to 92 s each on 8 vCPUs (AMD EPYC).", "r²SCAN+rVV10 single points in our DFT code, with a search for lower electronic states and Bader charges (95 atoms): 1,101 s on 8 vCPUs (AMD EPYC).", "the phases, bands and saddle relaxed again in r²SCAN, in our DFT code, with steps from PET-MAD (95 atoms): 1,890 s on 4 vCPUs (AMD EPYC).", "tighter r²SCAN relaxations of the phases in our DFT code (95 atoms): 197 s on 8 vCPUs (AMD EPYC).", "r²SCAN single points in our DFT code, with a search for lower electronic states (95 atoms): 362 s on 8 vCPUs (AMD EPYC).", "the phases, bands and saddle relaxed again in PBEsol, in our DFT code, with steps from PET-MAD (95 atoms): 1,270 s on 4 vCPUs (AMD EPYC).", "tighter PBEsol relaxations of the phases in our DFT code (95 atoms): 143 s on 8 vCPUs (AMD EPYC).", "PBEsol single points in our DFT code, with a search for lower electronic states (95 atoms): 97 s on 8 vCPUs (AMD EPYC).", "the phases, bands and saddle relaxed again in LDA, in our DFT code, with steps from PET-MAD (95 atoms): 1,506 s on 4 vCPUs (AMD EPYC).", "tighter LDA relaxations of the phases in our DFT code (95 atoms): 112 s on 8 vCPUs (AMD EPYC).", "LDA single points in our DFT code, with a search for lower electronic states (95 atoms): 87 s on 8 vCPUs (AMD EPYC).", "HSE06 single points in our DFT code, with a search for lower electronic states (95 atoms): 72 s on one H200."]}